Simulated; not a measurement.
{"formula": "AgTeO2(NO3)", "space_group": "Pbcn", "property": "surface energy and band edges", "of": {"face": "(1 1 0)", "termination": "Ag, with 2 O at 0.16 Å beneath it as cut"}, "method": {"name": "r²SCAN on a slab, with HSE06 for the band edges that are marked so", "program": "dft", "known_error": "In our tests on ten faces, ionisation energies were on average 0.4 eV off in HSE06 and 0.8 in r²SCAN, and up to 1.1 and 1.7 too low (MgO), and seven faces' affinities 0.3 and 0.4 eV off on average, and up to 0.9 and 1.2; the surface energy is untested."}, "notes": ["The cut breaks 9.9 Ag–O (2.33 to 2.52 Å) bonds per nm², for the two new faces together.", "The slab is bare and stoichiometric. A learned potential (PET-OMat) chose its cut and starting positions, from which r²SCAN relaxed it, with its middle held. A reconstruction may have been missed.", "The values leave out spin–orbit coupling.", "The remaining notes are on the crystal's structure and ground state.", "r²SCAN puts Cu's and Ag's filled d levels too high, so such a compound's gap is typically 0.8 to 1.5 eV too narrow, and can close."], "caution": "Some of these results are doubtful; see the notes after them.", "values": {"surface_energy_J_per_m2": 0.29, "ionisation_energy_eV": 6.4, "electron_affinity_eV": 3.93, "ionisation_energy_hse06_eV": 7.27, "electron_affinity_hse06_eV": 3.66, "gap_at_face_eV": 2.46, "tensile_surface_stress_averaged_over_directions_N_per_m": 0.1, "outer_atoms_move_out_from_slab_middle_A": {"Ag": -0.14}}, "structure": {"cell": {"a": 5.561, "b": 14.187, "c": 5.316}, "sites": [["Ag", "4c", 0, 0.1168, 0.25], ["N", "4c", 0, 0.7567, 0.25], ["Te", "4c", 0, 0.4381, 0.25], ["O", "4c", 0, 0.846, 0.25], ["O", "8d", 0.144, 0.2864, 0.6113], ["O", "8d", 0.2056, 0.4772, 0.9369]], "relaxed_in": "r²SCAN", "starting_structure": "a measured one from the Crystallography Open Database", "slab": {"atoms": 96, "thickness_A": 15.5, "surface_cell": {"a": 5.32, "b": 15.24, "gamma": 90.0}}}, "ground_state": {"method": "r²SCAN", "program": "dft", "energy_above_hull_meV_per_atom": 15, "magnetic_order": "none"}, "notes_on_the_results": {"notes": ["Relaxing moves O atoms by up to 1.2 Å, so the values are of a face that has rearranged, and may no longer end as it was cut."]}, "run_times": {"this_property": ["The learned potential PET-OMat, first guess at the structure, which DFT may not use (32 atoms): 9 s on 4 vCPUs (Intel Xeon).", "The learned potential PET-OMat, screening and relaxations of candidate slabs, 4 runs: from 5.1 min (at most 128 atoms, 1 face) to 20 min (at most 128 atoms, 12 faces) on 16 vCPUs (AMD EPYC), summing to 42 min.", "r²SCAN relaxation in a fixed cell, 6 runs (cell with vacuum): from 57 s (64 atoms, 8 k-points, 8 steps) to 2.2 min (160 atoms, 4 k-points, 7 steps) on 16 vCPUs (AMD EPYC), summing to 8.1 min.", "r²SCAN single point, 7 runs (cell with vacuum): from 22 s (96 atoms, 3 k-points) to 2.1 min (160 atoms, 8 k-points) on 16 vCPUs (AMD EPYC), summing to 6.2 min.", "r²SCAN single point, 5 runs: from 23 s (32 atoms, 40 k-points) to 35 s (64 atoms, 3 k-points, cell with vacuum) on 4 vCPUs (AMD EPYC), summing to 2.4 min.", "r²SCAN single point with band energies, 3 runs (8 k-points, cell with vacuum): from 81 s (96 atoms, bands at 18 k-points) to 4.1 min (160 atoms, bands at 13 k-points) on 16 vCPUs (AMD EPYC), summing to 7.4 min.", "r²SCAN single point with band energies, 2 runs (32 atoms, bands at 1 k-point): 14 s (18 k-points) and 18 s (24 k-points) on 4 vCPUs (AMD EPYC).", "HSE06 single point with band energies (32 atoms, 24 k-points, bands at 2 k-points): 49 s on 16 vCPUs (AMD EPYC).", "HSE06 single point, 3 runs (3 k-points, cell with vacuum): from 83 s (64 atoms) to 3.2 min (96 atoms) on 16 vCPUs (AMD EPYC), summing to 6.0 min.", "Together these used 19 vCPU-hours.", "These runs were for 3 cuts of its faces together."]}}